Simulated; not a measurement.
{"formula": "LiTa2Te4", "space_group": "C2/m", "property": "relaxed structure and formation energy", "method": {"name": "r²SCAN+rVV10", "program": "dft"}, "notes": ["A learned potential took the relaxation's first steps, and DFT finished it. No distortion of lower symmetry was looked for, except any that an order of spins or orbitals brings, so the crystal may be unstable against one.", "The values with spin–orbit coupling rest on a further run, with no atom moved. All the others leave it out.", "The hull is built from a list of measured and predicted phases of these elements, in the same method. Most of those were relaxed by a learned potential and then loosely by DFT, which in a few left the potential's cell as it was.", "In our tests the cohesive energies of 22 transition metals missed by 0.4 eV per atom on average, and a compound carries its elements' errors in proportion.", "The states at the Fermi level are averaged over about 0.1 eV.", "A label such as Te1 counts that element's sites, in the structure's order.", "The formation energy is relative to bcc Li, bcc Ta and trigonal Te.", "Our list of phases has no other structure of this formula, so none was compared."], "values": {"formation_energy_eV_per_atom": -0.582, "energy_above_hull_meV_per_atom": 3, "cohesive_energy_eV_per_atom": 4.63, "band_gap_eV": 0.0, "states_at_fermi_level_per_eV_per_atom": 0.32, "unenhanced_sommerfeld_coefficient_mJ_per_K2_per_mol_of_atoms": 0.76, "density_g_per_cm3": 8.46, "volume_Å3_per_atom": 24.64, "magnetic_order": "none", "formation_energy_with_spin_orbit_eV_per_atom": -0.579, "band_gap_with_spin_orbit_eV": 0.0, "states_at_fermi_level_with_spin_orbit_per_eV_per_atom": 0.32, "dimensions_of_bonding": 3, "is_polar": false, "nearest_neighbours_Å": {"Ta–Te": 2.77, "Li–Te": 2.8}, "neighbours": {"Li": "6 Te (2 at 2.80 and 4 at 2.99 Å) [LiTe₆ octahedron, angles 74 to 106°]", "Ta": "6 Te at 2.77 to 2.95 Å and 4 Ta (2 at 3.04 and 2 at 3.59 Å) [TaTe₆ octahedron, angles 76 to 113°]", "Te1": "3 Ta (2 at 2.77 and 1 at 2.78 Å) and 1 Li at 2.80 Å", "Te2": "3 Ta (2 at 2.87 and 1 at 2.95 Å) and 2 Li at 2.99 Å"}, "shortest_distances_of_other_pairs_Å": {"Li–Li": 3.59, "Li–Ta": 3.7}, "lowest_mixture_of_other_formulas": [{"formula": "TaTe2", "space_group": "C2/m", "share_of_atoms": 0.429, "formation_energy_eV_per_atom": -0.428, "structure_is_from": "the Materials Project"}, {"formula": "Ta2Te3", "space_group": "C2/m", "share_of_atoms": 0.357, "formation_energy_eV_per_atom": -0.417, "structure_is_from": "the Materials Project"}, {"formula": "Li2Te", "space_group": "Fm-3m", "share_of_atoms": 0.214, "formation_energy_eV_per_atom": -1.178, "structure_is_from": "the Materials Project"}], "energy_above_that_mixture_meV_per_atom": 3}, "structure": {"cell": {"a": 15.7, "b": 3.588, "c": 6.677, "beta": 113.47}, "sites": [["Li", "2a", 0, 0, 0], ["Ta", "4i", 0.2543, 0, 0.3203], ["Te", "4i", 0.1069, 0, 0.451], ["Te", "4i", 0.3523, 0, 0.0241]], "relaxed_in": "r²SCAN+rVV10", "before_relaxation": {"source": "a guess, made by putting other elements into another crystal's structure, and relaxing or resizing it with learned potentials", "space_group": "C2/m", "cell": {"a": 15.597, "b": 3.701, "c": 6.747, "beta": 113.69}, "sites": [["Li", "2a", 0, 0, 0], ["Ta", "4i", 0.254, 0, 0.319], ["Te", "4i", 0.1098, 0, 0.4576], ["Te", "4i", 0.3529, 0, 0.0162]]}}, "notes_on_the_results": {"notes": ["Through its 6 Te, Li shares faces with 2 Ta, edges with 2 Li, and corners with 12 Ta. Through its 6 Te, Ta shares a face with 1 Li, edges with 6 Ta, and corners with 6 Li.", "The relaxed crystal is itself among the listed phases, one built by analogy with a form of LiTi₂Te₄.", "No lower state came from starting with parallel or opposed spins."], "on_the_method": {"known_error": "On compounds with a large volume per atom in our tests, it missed measured formation enthalpies by 0.06 eV per atom and volumes by 1.7% on average. Its competing phases and elements may have used any of our builds. Put on one zero, their energies agreed within 0.13 meV per atom in nine of ten, but about one magnetic run in fifty ended in another state."}}, "run_times": {"relaxation_and_ground_state": ["The learned potential PET-MAD, first guess at the structure, which DFT may not use (7 atoms): 14 s on 4 vCPUs (AMD EPYC).", "r²SCAN+rVV10 single point, 4 runs (7 atoms): from 12 s (200 k-points, light settings) to 21 s (240 k-points, light settings) on 4 vCPUs (Intel Xeon), summing to 62 s.", "r²SCAN+rVV10 single point, 9 runs: from 4 s (7 atoms, 200 k-points, spin-polarised, light settings) to 20 s (14 atoms, 96 k-points, spin-polarised, light settings) on 16 vCPUs, summing to 98 s.", "r²SCAN+rVV10 relaxation (7 atoms, 240 k-points, 7 steps): 14 s on 16 vCPUs (Intel Xeon).", "r²SCAN+rVV10 single point with band energies (7 atoms, 288 k-points, bands at 348 k-points): 5 s on 16 vCPUs (AMD EPYC).", "r²SCAN+rVV10 single point with density of states (7 atoms, 135 k-points, 1,080-point k-mesh for the density of states): 12 s on 16 vCPUs (Intel Xeon).", "r²SCAN+rVV10+SOC single point with density of states (7 atoms, 135 k-points, 1,080-point k-mesh for the density of states): 39 s on 16 vCPUs (Intel Xeon).", "Together these used 50 vCPU-minutes."]}}